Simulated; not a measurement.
{"formula": "Sc4Zn2InGa", "space_group": "R-3m", "property": "surface energy and work function", "of": {"face": "(0 0 0 1)", "terminations": ["Sc, with Ga at 0.88 Å beneath it as cut", "Zn, with Sc at 0.80 Å beneath it as cut"]}, "method": {"name": "r²SCAN on a slab", "program": "dft", "known_error": "In our r²SCAN tests, work functions were 0.2 eV too low on average and up to 0.7 (37 faces of 16 crystals), and five elements' mean surface energies within 21% of measurement; compounds' are untested."}, "notes": ["The surface stress is rough: in our test on one face of a metal, it went from 0.8 to 1.9 N/m with the mesh and the thickness.", "The cut breaks 20.1 Sc–Zn (2.90 to 2.99 Å), 15.1 Sc–Sc (3.38 Å), 5.0 Sc–Ga (2.82 Å) and 5.0 Sc–In (3.03 Å) bonds per nm², for the two new faces together.", "The slab's two sides differ, so its energy and stress are their means, and any pair of numbers is in the order of the terminations.", "The slab is bare and stoichiometric. A learned potential (PET-OMat) chose its cut and starting positions, from which r²SCAN relaxed it, with its middle held. A reconstruction may have been missed, and no other thickness was tried."], "values": {"mean_surface_energy_J_per_m2": 1.46, "work_function_eV": [2.85, 4.28], "mean_tensile_surface_stress_averaged_over_directions_N_per_m": 0.9, "outer_atoms_move_out_from_slab_middle_A": [{"Sc": -0.12}, {"Zn": -0.25}]}, "structure": {"cell": {"a": 4.792, "c": 23.459}, "sites": [["Sc", "6c", 0, 0, 0.1293], ["Sc", "6c", 0, 0, 0.3796], ["Zn", "6c", 0, 0, 0.2529], ["In", "3a", 0, 0, 0], ["Ga", "3b", 0, 0, 0.5]], "relaxed_in": "r²SCAN", "starting_structure": "a calculated one from the Alexandria database", "slab": {"atoms": 16, "thickness_A": 15.6, "surface_cell": {"a": 4.79, "b": 4.79, "gamma": 120.0}}}, "ground_state": {"method": "r²SCAN", "program": "dft", "energy_above_hull_meV_per_atom": 12, "magnetic_order": "none"}, "notes_on_the_results": {"notes": ["Another cut of this face gives 1.45 J/m², as the mean of its two sides.", "Another cut of this face gives 1.46 J/m²."]}, "run_times": {"this_property": ["The learned potential PET-OMat, first guess at the structure, which DFT may not use (8 atoms): 11 s on 4 vCPUs (Intel Xeon).", "The learned potential PET-OMat, screening and relaxations of candidate slabs, 3 runs (at most 112 atoms): from 30 s (1 face) to 2.3 min (15 faces) on 16 vCPUs, summing to 3.4 min.", "r²SCAN relaxation in a fixed cell, 6 runs (cell with vacuum): from 22 s (16 atoms, 64 k-points, 4 steps) to 1.7 min (48 atoms, 24 k-points, 5 steps) on 16 vCPUs (Intel Xeon), summing to 7.2 min.", "r²SCAN single point, 11 runs: from 19 s (8 atoms, 1,296 k-points) to 3.0 min (48 atoms, 48 k-points, cell with vacuum) on 16 vCPUs (Intel Xeon), summing to 14 min.", "Together these used 6.7 vCPU-hours.", "These runs were for 6 cuts of its faces together."]}}